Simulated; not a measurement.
{"formula": "Cs2RhBr2Cl4", "space_group": "I4/mmm", "property": "magnetocrystalline anisotropy and orbital moments", "method": {"name": "r²SCAN with spin–orbit coupling, by second variation with a local stand-in for r²SCAN's exchange–correlation kernel in the spins' response", "program": "dft", "known_error": "On 20 ferromagnetic metals in our tests, given their measured structures and orders, it had the measured easy direction for 15 and the anisotropy constant within a factor of two for 10, but another order can reverse its sign."}, "notes": ["These values belong to the calculated collinear order, which may well not be the real one, and another order would have others.", "The finest k-mesh has 1,728 points, with 149 empty bands and a smearing of 0.1 eV.", "The remaining notes are on the crystal's structure and ground state.", "Without a U, r²SCAN+rVV10 can turn an insulating oxide or halide with moments into a metal.", "r²SCAN+rVV10 can give a metal moments that are too large, or that the real one lacks, and can choose the wrong order."], "caution": "The crystal's structure or ground state is in some doubt; see the notes after the results.", "structure": {"cell": {"a": 7.455, "c": 9.561}, "sites": [["Cs", "4d", 0, 0.5, 0.25], ["Rh", "2a", 0, 0, 0], ["Br", "4e", 0, 0, 0.2575], ["Cl", "8h", 0.2224, 0.2224, 0]], "relaxed_in": "r²SCAN+rVV10", "starting_structure": "a calculated one from the Alexandria database"}, "values": {"anisotropy_constant_MJ_per_m3": null}, "ground_state": {"method": "r²SCAN+rVV10", "program": "dft", "energy_above_hull_meV_per_atom": 25, "magnetic_order": "ferromagnetic", "kind_of_order_is_decided_in_this_method": false}, "notes_on_the_results": {"notes": ["None of the figures below is given as a value, since it is an oxide or a halide that comes out as a metal, which is often false and then spoils the anisotropy.", "Spin–orbit coupling is added to the collinear state by second variation. In r²SCAN the spin moments within atomic spheres are Rh 0.53, Br 0.09, Cl 0.03 μB.", "The easiest direction comes out as c. Spins along [110] cost 11.68 meV per magnetic atom more, and along [1 −1 0], the hardest, 12.07. The barrier between the first two is K = 7.05 MJ/m³, to within about 2.02 from the k-points and their smearing. The order has less symmetry than the crystal, and these directions are for one of its domains.", "Orbital moments within atomic spheres, in second variation, with the spins along c and then along [110], and positive where parallel to the atom's spin: Rh 0.273 and 0.087; Br 0.083 and 0.007; Cl 0.000 and 0.007 μB.", "The remaining notes are on the crystal's structure and ground state.", "The magnetic order is undecided, since the lowest states are too close to rank with confidence.", "A distortion to a lower symmetry strains the crystal by up to 0.7% and shifts atoms by up to 0.01 Å, which is averaged out in the structure that is given.", "The ground state leaves out spin–orbit coupling, which is strong on Rh, and can change or remove the moments, and with them the order and any gap."]}, "run_times": {"this_property": ["r²SCAN single point with force-theorem magnetic anisotropy, 2 runs (9 atoms, 6×6×6 k-mesh, spin-polarised): 33 s and 5.0 min (12×12×12 k-mesh for the non-self-consistent bands) on 16 vCPUs.", "pymatgen, Ewald sums of magnetic dipoles: 1 s on 4 vCPUs (Intel Xeon).", "Together these used 89 vCPU-minutes."]}}